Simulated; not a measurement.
{"formula": "Ca2TiNbN4", "space_group": "P2/m", "property": "plasma frequency and Fermi velocity", "method": {"name": "r²SCAN", "program": "The DFT code and BoltzTraP2 26.3.1", "known_error": "In our tests on 28 metals, its plasma frequencies missed the measured ones by 13% in the median and were mostly too high, most of all in the magnets Fe and FeSn, at 1.7 and 2.6 times the measured."}, "notes": ["BoltzTraP2 interpolated the bands from 588 irreducible k-points. The sums over the Fermi surface are at 300 K, without spin–orbit coupling. The plasma frequency is Drude's, unscreened. All electrons are taken to have one mean free path λ, which isn't calculated. Correlations that make electrons heavier are left out."], "values": {"plasma_frequency_eV": 4.11, "rms_fermi_velocity_1e5_m_per_s": 5.63, "resistivity_times_mean_free_path_1e-16_ohm_m2": 16.8, "lowest_plasma_frequency_eV": 3.75, "highest_plasma_frequency_eV": 4.4, "resistivity_times_mean_free_path_along_best_axis_1e-16_ohm_m2": 15.2, "resistivity_times_mean_free_path_along_worst_axis_1e-16_ohm_m2": 19.0}, "structure": {"cell": {"a": 5.449, "b": 3.152, "c": 5.791, "beta": 108.24}, "sites": [["Ca", "1a", 0, 0, 0], ["Ca", "1e", 0.5, 0.5, 0], ["Ti", "1f", 0, 0.5, 0.5], ["Nb", "1g", 0.5, 0, 0.5], ["N", "2m", 0.236, 0, 0.7073], ["N", "2n", 0.2615, 0.5, 0.2887]], "relaxed_in": "r²SCAN", "starting_structure": "a calculated one from the Alexandria database"}, "ground_state": {"method": "r²SCAN", "program": "dft", "energy_above_hull_meV_per_atom": 38, "magnetic_order": "none"}, "notes_on_the_results": {"notes": ["The plasma frequency is 4.40 eV along b, 4.16 at 3° from a and 3.75 at 3° from the normal to the ab plane, with a root mean square of 4.11. On their own k-mesh, these sums have 0.24 states per eV and atom at the Fermi level.", "The resistivity times λ is 15.2 × 10⁻¹⁶ Ω m² along b, 16.6 at 9° from the normal to the bc plane and 19.0 at 9° from c, with a harmonic mean of 16.8."]}, "run_times": {"this_property": ["r²SCAN single point with band energies, 3 runs (8 atoms, 480 k-points): from 8 s (bands at 216 k-points) to 9 s (bands at 588 k-points) on 16 vCPUs (AMD EPYC), summing to 25 s.", "BoltzTraP2, band interpolation and Boltzmann transport, 2 runs (8 atoms, 3 bands): 4 s (216 irreducible k-points) and 4 s (588 irreducible k-points) on 4 vCPUs (AMD EPYC).", "Together these used 7.2 vCPU-minutes."]}}